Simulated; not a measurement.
{"film": "amorphous In–Zn oxide (In:Zn = 1:2)", "defect": "one added H", "method": "Plane-wave PAW DFT in VASP 6.6.1, with the potentials In_d, Ga_d_GW, Zn, O and H, at 450 eV, in a periodic amorphous cell of about 72 metal atoms, made self-consistent at the one k-point (¼, ¼, ¼). Each run begins with a rough one in PBEsol, which in a charged cell gives a BRMIX warning, as it starts from neutral atoms. Every run is a single point at a structure that r²SCAN relaxed in our DFT code, in a cell that a learned potential had quenched. A defect's structure is a minimum from a search about one site. It needn't be the lowest there, nor its charge the stable one. The cell has one defect for about 100 O, and a uniform background cancels any charge. Its O are matched to the perfect film's by the least movement, which also names any vacant site, and a distance from the defect is from the nearest of that site and its H. The O K edge is the absorption of X-rays by one O's 1s electron, in the dipole approximation, as the mean of three polarisations. The cell is made self-consistent, without spin, with a whole 1s electron or half of one taken from that O and from the cell, in the meta-GGA r²SCAN or LAK. With that density held, the empty levels are found at four special k-points. A line's energy is its level, plus the cost in total energy of the whole hole in the same functional, plus one constant for each method, which puts crystalline ZnO's highest peak at 537.6 eV, the median of seven published spectra, which span 1.1 eV. Lines are Gaussians, 1 eV wide at half height, and there are no vibrations or excitations of a second electron. Everything is for 528 to 548 eV. The edge is where the cross-section first reaches 0.25 Mb, the mean energy is weighted by it, and a peak is a maximum that stands out by 3% of the highest. An initial-state shift is the depth of r²SCAN's 1s level with no hole, less the mean in the perfect cell. For that, the levels of the half of the atoms that lie furthest from the defect are aligned with the perfect cell's. The O is the hydroxyl's, or at a vacancy the one within 4 Å whose level the vacancy changes most, up or down. It's compared with the O at the same site of the perfect film. A film's spectrum would be the mean over all its O. The initial-state shifts aren't corrected for the charged defect's periodic images or background. In, Ga and Zn count as bonded to O within 2.65, 2.35 and 2.5 Å, and to H within 2.45, 2.2 and 2.25, and H to O within 1.3.", "film's_making": "The film is modelled by 7 cubic, periodic and stoichiometric cells of 156 atoms, with no surface and no hydrogen of their own. A learned potential cooled each from a melt, at 10 K/ps from 1,900 to 700 K, at no pressure. 1 more of this film's cells was dropped for beginning to crystallise. r²SCAN relaxed the cells to zero pressure, though a cube keeps a shear stress of about 1 GPa, and aged them: it put a vacancy (neutral, and +2) or a proton at each O, or a hydride beside each metal atom, relaxed, undid that and relaxed again, and kept any form that was over 0.04 eV lower with no O–O or metal–metal bond. A wider search can still find lower ones. A sputtered or ALD film isn't made so, and its structure may differ.", "known_errors": "At three sites in r²SCAN with a whole hole, a 3×3×3 mesh in place of the four k-points changed the cross-section by 1% on average, and moved the edge and peaks by at most 0.1 eV, though a faint peak can come or go. No larger cell was tried, and no second code has repeated a spectrum.", "lab_check": "Six measured peaks of crystalline β-Ga₂O₃, In₂O₃ and Mg(OH)₂ were compared with our nearest ones. On the scale that we had fixed beforehand, from the highest peaks of ZnO and MgO, r²SCAN's with a whole hole were 1.0 eV off on average, or 30% of the peaks' spacing, which misses our bar of 15%. That matched different peaks of MgO, so after seeing the spectra we set the scale here on ZnO alone. On it the miss is 0.5 eV (15%) with a whole hole in either functional, which is no fresh test. Half a hole does as well on the oxides, but gives no separate first peak in the hydroxide. The heights weren't checked, and we found no measured spectrum of a film like these or of a defect.", "series": "O K edges: added H atoms in amorphous In–Zn oxide (In:Zn = 1:2)", "cell": {"name": "cell 6, site 130", "atoms_with_no_defect": "In24 Zn48 O84", "side_Å": 12.61, "film's_density_g/cm³": 6.17}, "charge": "+1", "hydrogen_is": "a hydroxyl", "atoms_within_4_Å_of_the_defect_or_described_below,_by_their_numbers_in_this_cell,_xyz_in_Å": "H 156: 0.00 0.00 0.00; O 130: 0.71 -0.50 0.55; O 149: -0.69 0.85 -1.06; Zn 63: 1.82 1.05 0.96; Zn 36: -0.69 -0.73 -2.15; Zn 68: 0.78 1.98 -1.48; Zn 33: 1.21 -2.30 -0.24; Zn 49: 0.22 -1.26 2.30; O 79: -1.82 -1.94 -1.06; Zn 40: -2.46 1.65 -0.71; O 112: 2.58 1.41 -0.81; O 120: 0.55 -2.30 -2.22; O 127: 0.98 2.13 2.39; In 22: -2.83 -1.68 0.76; O 122: -1.65 -1.52 2.62; O 150: -3.42 0.28 0.45; O 94: 0.66 -3.08 1.51", "O": "atom 130", "is": "a hydroxyl's O", "neighbours_(and_how_many_O_each_metal_has)": "Zn at 1.95 Å (4 O), Zn at 1.97 Å (4 O), Zn at 2.03 Å (4 O); H at 1.028 Å", "from_the_defect_Å": 1.03, "in_the_perfect_film": "Zn at 1.86 Å (4 O), Zn at 1.90 Å (4 O), Zn at 1.90 Å (4 O)", "moved_from_there_Å": 0.09, "initial-state_shift_in_r²SCAN_eV": 1.05, "of_which_the_change_from_the_perfect_film_eV": 1.48, "absorption_in_the_perfect_film": {"cross-section_in_Mb_at_every_0.5_eV_from_528_eV": {"r²SCAN, whole hole": "0.00 0.00 0.00 0.00 0.01 0.05 0.13 0.23 0.34 0.54 0.71 0.80 0.87 0.87 0.89 0.87 0.75 0.71 0.76 0.76 0.65 0.53 0.50 0.54 0.54 0.49 0.44 0.44 0.43 0.39 0.33 0.29 0.29 0.32 0.34 0.38 0.39 0.42 0.43 0.42 0.44", "r²SCAN, half a hole": "0.00 0.00 0.00 0.01 0.04 0.11 0.17 0.24 0.36 0.51 0.62 0.74 0.84 0.93 0.97 0.91 0.92 0.96 0.97 0.90 0.75 0.66 0.69 0.72 0.66 0.59 0.58 0.58 0.54 0.45 0.37 0.35 0.36 0.37 0.40 0.41 0.44 0.47 0.45 0.45 0.49", "LAK, whole hole": "0.00 0.00 0.00 0.00 0.02 0.06 0.15 0.26 0.39 0.60 0.72 0.79 0.85 0.85 0.85 0.81 0.72 0.68 0.73 0.72 0.61 0.51 0.49 0.52 0.52 0.46 0.42 0.42 0.42 0.38 0.32 0.28 0.29 0.32 0.34 0.37 0.38 0.40 0.41 0.39 0.43"}, "peaks_in_eV_(and_Mb)": {"r²SCAN, whole hole": "535.1 (0.90), 537.2 (0.77), 539.7 (0.55)", "r²SCAN, half a hole": "534.9 (0.97), 536.8 (0.97), 539.4 (0.72)", "LAK, whole hole": "534.1 (0.85), 537.2 (0.74), 539.7 (0.53)"}, "edge_eV": {"r²SCAN, whole hole": 531.59, "r²SCAN, half a hole": 531.57, "LAK, whole hole": 531.45}, "mean_energy_eV": {"r²SCAN, whole hole": 538.51, "r²SCAN, half a hole": 538.66, "LAK, whole hole": 538.4}}, "absorption_with_the_defect": {"cross-section_in_Mb_at_every_0.5_eV_from_528_eV": {"r²SCAN, whole hole": "0.00 0.00 0.00 0.00 0.00 0.00 0.00 0.00 0.01 0.03 0.10 0.20 0.31 0.48 0.64 0.77 0.87 0.93 1.00 0.94 0.84 0.87 1.07 1.36 1.34 1.03 0.87 0.79 0.69 0.61 0.51 0.40 0.35 0.33 0.32 0.31 0.31 0.31 0.32 0.34 0.37", "r²SCAN, half a hole": "0.00 0.00 0.00 0.00 0.00 0.00 0.00 0.01 0.03 0.08 0.14 0.19 0.29 0.40 0.50 0.61 0.73 0.91 1.02 0.93 0.83 0.79 0.84 0.92 1.01 1.10 1.24 1.27 1.19 1.10 0.89 0.67 0.55 0.49 0.44 0.42 0.40 0.39 0.40 0.42 0.46", "LAK, whole hole": "0.00 0.00 0.00 0.00 0.00 0.00 0.00 0.00 0.01 0.03 0.11 0.22 0.33 0.50 0.65 0.77 0.87 0.92 0.96 0.91 0.82 0.85 1.05 1.31 1.30 1.03 0.85 0.76 0.66 0.58 0.50 0.40 0.35 0.34 0.32 0.31 0.31 0.31 0.32 0.34 0.36"}, "peaks_in_eV_(and_Mb)": {"r²SCAN, whole hole": "537.0 (1.00), 539.7 (1.41)", "r²SCAN, half a hole": "537.0 (1.02), 541.3 (1.28)", "LAK, whole hole": "537.0 (0.96), 539.7 (1.35)"}, "edge_eV": {"r²SCAN, whole hole": 533.73, "r²SCAN, half a hole": 533.83, "LAK, whole hole": 533.67}, "mean_energy_eV": {"r²SCAN, whole hole": 539.72, "r²SCAN, half a hole": 540.36, "LAK, whole hole": 539.7}}, "change_from_the_perfect_film_eV": {"edge": {"r²SCAN, whole hole": 2.14, "r²SCAN, half a hole": 2.25, "LAK, whole hole": 2.22}, "mean energy": {"r²SCAN, whole hole": 1.21, "r²SCAN, half a hole": 1.7, "LAK, whole hole": 1.29}}, "run_times": ["r²SCAN ground state, with core levels and field gradients, in VASP, 2 runs (156 to 157 atoms): 397 to 755 s each on 16 vCPUs (AMD EPYC).", "r²SCAN single point with a core hole, and its absorption at that density, in VASP, 2 runs (156 to 157 atoms): 1,166 to 1,682 s each on 16 vCPUs (AMD EPYC, Intel Xeon).", "r²SCAN single point with half a core hole, and its absorption at that density, in VASP, 2 runs (156 to 157 atoms): 1,920 to 2,840 s each on 16 vCPUs (AMD EPYC).", "LAK single point with a core hole, and its absorption at that density, in VASP, 2 runs (156 to 157 atoms): 1,547 to 1,575 s each on 16 vCPUs (Intel Xeon).", "LAK ground state, with core levels and field gradients, in VASP, 2 runs (156 to 157 atoms): 445 to 588 s each on 16 vCPUs (Intel Xeon)."]}